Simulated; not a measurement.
{"formula": "Y3Zn2Si3", "space_group": "Cmcm", "property": "plasma frequency and Fermi velocity", "method": {"name": "r²SCAN", "program": "The DFT code and BoltzTraP2 26.3.1", "known_error": "In our tests on 28 metals, its plasma frequencies missed the measured ones by 13% in the median and were mostly too high, most of all in the magnets Fe and FeSn, at 1.7 and 2.6 times the measured."}, "notes": ["BoltzTraP2 interpolated the bands from 836 irreducible k-points. The sums over the Fermi surface are at 300 K, without spin–orbit coupling. The plasma frequency is Drude's, unscreened. All electrons are taken to have one mean free path λ, which isn't calculated. Correlations that make electrons heavier are left out."], "structure": {"cell": {"a": 4.095, "b": 10.675, "c": 14.812}, "sites": [["Y", "4c", 0, 0.0644, 0.25], ["Y", "8f", 0, 0.3584, 0.0971], ["Zn", "8f", 0, 0.3536, 0.6191], ["Si", "4c", 0, 0.7879, 0.25], ["Si", "8f", 0, 0.0785, 0.0539]], "relaxed_in": "r²SCAN", "starting_structure": "a calculated one from the Alexandria database"}, "values": {"plasma_frequency_eV": 2.7, "rms_fermi_velocity_1e5_m_per_s": 3.47, "resistivity_times_mean_free_path_1e-16_ohm_m2": 25.1, "lowest_plasma_frequency_eV": 2.42, "highest_plasma_frequency_eV": 3.04, "resistivity_times_mean_free_path_along_best_axis_1e-16_ohm_m2": 20.5, "resistivity_times_mean_free_path_along_worst_axis_1e-16_ohm_m2": 30.4}, "ground_state": {"method": "r²SCAN", "program": "dft", "energy_above_hull_meV_per_atom": 88, "magnetic_order": "none"}, "notes_on_the_results": {"notes": ["The plasma frequency is 3.04 eV along a, 2.61 along c and 2.42 along b, with a root mean square of 2.70. On their own k-mesh, these sums have 0.47 states per eV and atom at the Fermi level.", "The resistivity times λ is 20.5 × 10⁻¹⁶ Ω m² along a, 26.3 along c and 30.4 along b, with a harmonic mean of 25.1."]}, "run_times": {"this_property": ["r²SCAN single point with band energies, 7 runs (16 atoms, 180 k-points): from 10 s (bands at 134 k-points) to 4.2 min (bands at 836 k-points) on 16 vCPUs, summing to 6.3 min.", "BoltzTraP2, band interpolation and Boltzmann transport, 4 runs (16 atoms, 8 bands): from 2 s (60 irreducible k-points) to 4 s (836 irreducible k-points) on 4 vCPUs (AMD EPYC), summing to 11 s.", "Together these used 1.7 vCPU-hours."]}}